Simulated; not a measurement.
{"formula": "Hf4C3As", "space_group": "P6_3/mmc", "property": "orbital make-up of the electronic states", "method": {"name": "r²SCAN, with Löwdin's projections of the states", "program": "our DFT code", "known_error": "In our tests on 61 crystals, our DFT code and VASP agreed within 0.05 eV on a centre and 1 point on a share nine times in ten, but another choice of orbitals often changes a share by 10 to 60% of itself, and typically moves a centre by 0.1 eV, or by 0.3 for an early metal's d and 0.7 for a metal's p."}, "notes": ["Our DFT code projects the states on free atoms' orbitals, made orthogonal by Löwdin's method, and our own script averages over energy, so counts and shares are approximate.", "A shell's centre is the mean energy of the middle 80% of its filled states, over all its element's atoms, and its marks are the means around their 10% and 90% points. Its count includes its share of the bonds, so a formally empty shell has one too.", "Energies are from the Fermi level, and states are counted down to −17 eV. A shell may have gaps between its marks, so its centre is a mean and needn't be a level. Weight in a distant band can pull a mark far out, and the centre too.", "Densities of states are of both spins, and are converged to about 5%, except beside narrow peaks and in dips. Those at the Fermi level are averaged over about 0.1 eV, so beside a steep edge they take in its tail.", "The rest of the states lies in shells that aren't named, such as most elements' outer s, or in no orbital, as between the atoms. Most metals' empty p shells aren't projected on, so their neighbours' counts and shares take in part of that weight.", "These states are calculated without spin–orbit coupling, which would split Hf 5d."], "values": {"filled_shells": {"Hf 5d": {"electrons_per_atom": 2.8, "centre_eV": null, "lower_mark_eV": null, "upper_mark_eV": -1.4}, "C 2p": {"electrons_per_atom": 3.4, "centre_eV": -3.4, "lower_mark_eV": -5.3, "upper_mark_eV": -2.1}, "As 4s": {"electrons_per_atom": 1.5, "centre_eV": -11.44, "lower_mark_eV": -12.8, "upper_mark_eV": -8.2}, "As 4p": {"electrons_per_atom": 3.7, "centre_eV": -3.4, "lower_mark_eV": -5.7, "upper_mark_eV": -0.9}}, "states_at_the_fermi_level_per_eV_per_atom": 0.2, "mean_states_per_eV_per_atom_in_ranges_from_the_fermi_level": {"−1.5 to 0 eV": 0.18, "−0.3 to 0 eV": 0.2, "0 to 0.3 eV": 0.21, "0 to 1.5 eV": 0.26}, "shares_at_the_fermi_level_percent": {"Hf 5d": 71, "As 4p": 13, "C 2p": 12, "As 4s": 1, "the rest": 3}, "states_at_the_fermi_level_per_eV_per_atom_of_its_element": {"Hf 5d": 0.28, "C 2p": 0.065, "As 4s": 0.009, "As 4p": 0.21}}, "structure": {"cell": {"a": 3.364, "c": 23.045}, "sites": [["Hf", "4e", 0, 0, 0.1672], ["Hf", "4f", "1/3", "2/3", 0.0556], ["C", "2a", 0, 0, 0], ["C", "4f", "1/3", "2/3", 0.6173], ["As", "2c", "1/3", "2/3", 0.25]], "relaxed_in": "r²SCAN", "starting_structure": "a calculated one from the Open Quantum Materials Database"}, "ground_state": {"method": "r²SCAN", "program": "our DFT code", "energy_above_hull_meV_per_atom": 0, "magnetic_order": "none"}, "notes_on_the_results": {"notes": ["Part of Hf 5d lies far down, among the s bands, which pull its lower mark down to −10.3 eV, and can pull its centre too, which comes out at −3.99 eV, so neither is given as a value.", "Within 1.5 eV of the Fermi level the density of states, per eV and atom and averaged over about 0.1 eV, is highest (0.54) at +0.90 eV. It stays above half of that from +0.73 to +1.18 eV. Within 1.5 eV of the Fermi level it is lowest (0.10) at −1.05 eV."]}, "run_times": {"this_property": ["Our DFT code, r²SCAN single point with density of states (16 atoms, 432 k-points, 1,452-point k-mesh for the density of states): 37 s on 16 vCPUs (AMD EPYC)."]}}